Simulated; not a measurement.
{"formula": "ScTiIr2", "space_group": "P4/mmm", "property": "orbital make-up of the electronic states", "method": {"name": "r²SCAN, with Löwdin's projections of the states", "program": "our DFT code", "known_error": "In our tests on 61 crystals, our DFT code and VASP agreed within 0.05 eV on a centre and 1 point on a share nine times in ten, but another choice of orbitals often changes a share by 10 to 60% of itself, and typically moves a centre by 0.1 eV, or by 0.3 for an early metal's d and 0.7 for a metal's p."}, "notes": ["Our DFT code projects the states on free atoms' orbitals, made orthogonal by Löwdin's method, and our own script averages over energy, so counts and shares are approximate.", "A shell's centre is the mean energy of the middle 80% of its filled states, over all its element's atoms, and its marks are the means around their 10% and 90% points. Its count includes its share of the bonds, so a formally empty shell has one too.", "Energies are from the Fermi level, and states are counted down to −12 eV, or −17 for Sc 3d and Ti 3d. A shell may have gaps between its marks, so its centre is a mean and needn't be a level. Weight in a distant band can pull a mark far out, and the centre too.", "Densities of states are of both spins, and are converged to about 5%, except beside narrow peaks and in dips. Those at the Fermi level are averaged over about 0.1 eV, so beside a steep edge they take in its tail.", "The rest of the states lies in shells that aren't named, such as most elements' outer s, or in no orbital, as between the atoms. Most metals' empty p shells aren't projected on, so their neighbours' counts and shares take in part of that weight.", "The d shell of Sc is wide enough to take in part of the neighbours' states, so its weight in the filled states and at the Fermi level can be too high.", "These states are calculated without spin–orbit coupling, which would split Ir 5d."], "values": {"filled_shells": {"Sc 3d": {"electrons_per_atom": 1.9, "centre_eV": -2.93, "lower_mark_eV": -5.3, "upper_mark_eV": -0.7}, "Ti 3d": {"electrons_per_atom": 2.8, "centre_eV": -3.39, "lower_mark_eV": -5.5, "upper_mark_eV": -0.8}, "Ir 5d": {"electrons_per_atom": 8.0, "centre_eV": -3.51, "lower_mark_eV": -5.2, "upper_mark_eV": -1.8}}, "states_at_the_fermi_level_per_eV_per_atom": 0.49, "mean_states_per_eV_per_atom_in_ranges_from_the_fermi_level": {"−1.5 to 0 eV": 0.37, "−0.3 to 0 eV": 0.4, "0 to 0.3 eV": 0.78, "0 to 1.5 eV": 1.16}, "shares_at_the_fermi_level_percent": {"Ti 3d": 37, "Ir 5d": 25, "Sc 3d": 20, "the rest": 18}, "states_at_the_fermi_level_per_eV_per_atom_of_its_element": {"Sc 3d": 0.39, "Ti 3d": 0.72, "Ir 5d": 0.24}}, "structure": {"cell": {"a": 3.029, "c": 6.888}, "sites": [["Sc", "1a", 0, 0, 0], ["Ti", "1b", 0, 0, 0.5], ["Ir", "2h", 0.5, 0.5, 0.2718]], "relaxed_in": "r²SCAN", "starting_structure": "a calculated one from the Alexandria database"}, "ground_state": {"method": "r²SCAN", "program": "our DFT code", "energy_above_hull_meV_per_atom": 13, "magnetic_order": "none"}, "notes_on_the_results": {"notes": ["Within 1.5 eV of the Fermi level the density of states, per eV and atom and averaged over about 0.1 eV, is highest (1.73) at +1.20 eV. Within 1.5 eV of the Fermi level it is lowest (0.30) at −1.05 eV."]}, "run_times": {"this_property": ["Our DFT code, r²SCAN single point with density of states (4 atoms, 720 k-points, 4,840-point k-mesh for the density of states): 25 s on 4 vCPUs (AMD EPYC)."]}}